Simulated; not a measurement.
{"formula": "AgGaSe2", "space_group": "I-42d", "property": "point defect", "of": {"defect": "interstitial Se"}, "method": {"name": "HSE06 supercell at one k-point, with the atoms held where r²SCAN left them after a search in PBEsol, and corrected for its size", "program": "VASP 6.6.1, with our DFT code for the band gap and the permittivities, and pydefect 0.10.1 for the correction", "known_error": "This sort of defect wasn't checked systematically, but donors' levels deeper than 0.1 eV were 0.3 eV from measured ones on average, and anion vacancies' 0.5 eV."}, "notes": ["Each charge's spin was chosen in PBEsol, at a k-point that splits degenerate levels, so a higher one may be the true one. Only its likeliest places were calculated, so a lower one may have been missed. Only the nearest neighbours are listed, so longer bonds may be left out.", "The remaining notes are on the crystal's structure and ground state.", "r²SCAN puts Cu's and Ag's filled d levels too high, so such a compound's gap is typically 0.6 to 1.1 eV too narrow, and can close."], "values": {"host_band_gap_eV": 1.4, "stable_charges": [1, 0], "transition_levels": [{"charges": "+1/0", "above_valence_band_eV": 0.27, "below_conduction_band_eV": 1.13}]}, "structure": {"cell": {"a": 6.016, "c": 10.995}, "sites": [["Ag", "4a", 0, 0, 0], ["Ga", "4b", 0, 0, 0.5], ["Se", "8d", 0.2823, 0.25, 0.125]], "relaxed_in": "r²SCAN", "starting_structure": "a measured one from the Crystallography Open Database"}, "ground_state": {"method": "r²SCAN", "program": "our DFT code", "energy_above_hull_meV_per_atom": 0, "magnetic_order": "none"}, "notes_on_the_results": {"notes": ["Charges from +2 to −2 were calculated, in a supercell of 48 atoms whose images lie 11.0 Å apart. There, at one mean-value k-point, away from Γ, VASP relaxed 16 defect structures with PBEsol, and then, with r²SCAN, the best at each charge that the defect held. A relaxation stops, often at its first step in the second functional, once it is predicted to gain under 4 meV more in the first or 8 meV in the second, and that gain is counted. One that runs out of steps may have up to 50 meV left. The size correction (after Kumagai and Oba) uses a static permittivity of 10.6.", "VASP then ran HSE06 on three of the defect's structures and on the perfect cell, with the atoms held. Those are the states that were stable in r²SCAN or might become so, and the hybrid hasn't tested any other charge. The valence-band top is the perfect cell's highest level, moved by r²SCAN's step from its k-point to the true top, and the gap of 1.4 eV is HSE06's by our DFT code.", "As the Fermi level rises through the gap, the defect's charge goes from +1 to 0. (+1/0) lies 0.27 eV above the valence-band top and 1.13 eV below the conduction-band bottom. No negative state was found to be stable in the gap.", "Counting from the valence-band top, the study from r²SCAN's energies, in the same gap, has (+1/0) at 0.36 eV.", "At a charge of 0, it has 1 Se at 2.32 Å, 1 Ga at 2.35 Å and 1 Ag at 2.72 Å, and one Se atom has moved 1.3 Å away from it. At a charge of +1, with one unpaired electron and 53% of the atoms' spin on two Se, it has 1 Se at 2.28 Å, 1 Ga at 2.43 Å and 1 Ag at 2.67 Å, and one Se atom has moved 1.2 Å away from it."]}, "run_times": {"this_property": ["Our DFT code, r²SCAN single point (8 atoms, 75 k-points): 5 s on 4 vCPUs (Intel Xeon 6975P-C).", "Our DFT code, HSE06 single point with band energies (8 atoms, 75 k-points, bands at 2 k-points): 47 s on 16 vCPUs (AMD EPYC).", "Our DFT code, r²SCAN single point with band energies (8 atoms, 5×5×5 k-mesh, bands at 4 k-points): 12 s on 4 vCPUs (AMD EPYC).", "Our DFT code, r²SCAN DFPT Γ-point phonons, permittivity and Born charges with their ground state (8 atoms, 5×5×5 k-mesh, 5×5×5 k-mesh for the density and further k-points of its own for the field's response): 45 s on 16 vCPUs (AMD EPYC).", "pydefect, finite-size charge corrections, 17 runs: 2 to 3 s each on 4 vCPUs (AMD EPYC), summing to 37 s.", "Its runs, timed or not, include those on the perfect crystal, and the semilocal search for the defect's structures."]}}